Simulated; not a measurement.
{"formula": "BaLaAuSe3", "space_group": "Cmcm", "property": "orbital make-up of the electronic states", "method": {"name": "r²SCAN+rVV10, with Löwdin's projections of the states", "program": "our DFT code", "known_error": "In our tests on 61 crystals, our DFT code and VASP agreed within 0.05 eV on a centre and 1 point on a share nine times in ten, but another choice of orbitals often changes a share by 10 to 60% of itself, and typically moves a centre by 0.1 eV, or by 0.3 for an early metal's d and 0.7 for a metal's p."}, "notes": ["Our DFT code projects the states on free atoms' orbitals, made orthogonal by Löwdin's method, and our own script averages over energy, so counts and shares are approximate.", "A shell's centre is the mean energy of the middle 80% of its filled states, over all its element's atoms, and its marks are the means around their 10% and 90% points. Its count includes its share of the bonds, so a formally empty shell has one too.", "Energies are from the valence-band top, and states are counted down to −12 eV, or −17 for Ba 5p, La 5d and Se 4p. A shell may have gaps between its marks, so its centre is a mean and needn't be a level. Weight in a distant band can pull a mark far out, and the centre too.", "The shares of the highest filled and the lowest empty state are means over any states that are degenerate with them. Those within 0.3 eV can differ, since a flatter band nearby can outweigh that state.", "The rest of the states lies in shells that aren't named, such as most elements' outer s, or in no orbital, as between the atoms. Most metals' empty p shells aren't projected on, so their neighbours' counts and shares take in part of that weight.", "The empty d shell of Ba is projected on for the shares, and not for the counts.", "The d shells of Ba and La are wide enough to take in part of the neighbours' states, so their weight in the filled states can be too high.", "The f shell of La is empty in the free atom, so its count is mixed in from other states, and its weight in the filled states depends much on the projection.", "r²SCAN puts the empty f levels of La too low, so their share of the lowest empty states can be too high.", "These states are calculated without spin–orbit coupling, which would split Au 5d, Ba 5p and Se 4p.", "The remaining notes are on the crystal's structure and ground state.", "The gap in r²SCAN+rVV10 is typically 20 to 30% too narrow, by our tests."], "values": {"filled_shells": {"Ba 5p": {"electrons_per_atom": 6.0, "centre_eV": -12.88, "lower_mark_eV": -13.5, "upper_mark_eV": -11.9}, "La 5d": {"electrons_per_atom": 1.9, "centre_eV": null, "lower_mark_eV": null, "upper_mark_eV": -1.0}, "La 4f": {"electrons_per_atom": 0.2, "centre_eV": -1.26, "lower_mark_eV": -3.7, "upper_mark_eV": -0.4}, "Au 5d": {"electrons_per_atom": 9.7, "centre_eV": -3.62, "lower_mark_eV": -4.5, "upper_mark_eV": -1.1}, "Se 4p": {"electrons_per_atom": 4.9, "centre_eV": -2.25, "lower_mark_eV": -4.5, "upper_mark_eV": -0.7}}, "shares_within_0.3_eV_of_the_valence_band_top_percent": {"Se 4p": 68, "Au 5d": 20, "La 4f": 5, "Ba 5d": 2, "La 5d": 2, "the rest": 3}, "shares_within_0.3_eV_of_the_conduction_band_bottom_percent": {"La 5d": 43, "Ba 5d": 26, "Se 4p": 8, "La 4f": 4, "Au 5d": 3, "the rest": 16}, "shares_of_the_highest_filled_state_percent": {"Se 4p": 73, "Au 5d": 19, "La 4f": 5, "Ba 5d": 1, "the rest": 2}, "shares_of_the_lowest_empty_state_percent": {"La 5d": 49, "Ba 5d": 30, "Se 4p": 5, "Au 5d": 5, "La 4f": 1, "the rest": 10}}, "structure": {"cell": {"a": 4.332, "b": 14.151, "c": 11.041}, "sites": [["Ba", "4c", 0, 0.2496, 0.25], ["La", "4a", 0, 0, 0], ["Au", "4c", 0, 0.5335, 0.25], ["Se", "4c", 0, 0.9193, 0.25], ["Se", "8f", 0, 0.3569, 0.5599]], "relaxed_in": "r²SCAN+rVV10", "starting_structure": "a calculated one from the Open Quantum Materials Database"}, "ground_state": {"method": "r²SCAN+rVV10", "program": "our DFT code", "energy_above_hull_meV_per_atom": 9, "magnetic_order": "none"}, "notes_on_the_results": {"notes": ["Part of La 5d lies far down, among the s bands, which pull its lower mark down to −11.0 eV, and can pull its centre too, which comes out at −3.19 eV, so neither is given as a value.", "The highest energy at which Ba 5p holds most of the states is −12.66 eV, with no empty range between that and the next filled states.", "The remaining notes are on the crystal's structure and ground state.", "The crystal's relaxation began in space group Pnma with 24 atoms in the primitive cell, and ended within 0.03 Å of the higher symmetry of space group Cmcm."]}, "run_times": {"this_property": ["Our DFT code, r²SCAN+rVV10 single point with density of states, 2 runs (12 atoms, 108 k-points, 980-point k-mesh for the density of states): 70 to 74 s each on 16 vCPUs (Intel Xeon).", "Of these, the runs added for the analysis of the shells (methods run: r²SCAN+rVV10) used 19 vCPU-minutes.", "Of these, the runs added for the analysis of the band edges (methods run: r²SCAN+rVV10) used 20 vCPU-minutes.", "A calculation may also rest on runs that weren't added for it."]}}